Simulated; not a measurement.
{"formula": "AgInCr2O8·2H2O", "space_group": "P-1", "property": "orbital make-up of the electronic states", "method": {"name": "r²SCAN, with Löwdin's projections of the states", "program": "our DFT code", "known_error": "In our tests on 61 crystals, our DFT code and VASP agreed within 0.05 eV on a centre and 1 point on a share nine times in ten, but another choice of orbitals often changes a share by 10 to 60% of itself, and typically moves a centre by 0.1 eV, or by 0.3 for an early metal's d and 0.7 for a metal's p."}, "notes": ["Our DFT code projects the states on free atoms' orbitals, made orthogonal by Löwdin's method, and our own script averages over energy, so counts and shares are approximate.", "A shell's centre is the mean energy of the middle 80% of its filled states, over all its element's atoms, and its marks are the means around their 10% and 90% points. Its count includes its share of the bonds, so a formally empty shell has one too.", "What a shell has below the lowest energy that is counted, as in the 2s bands of N, O and F, is left out, so its count can be short.", "Energies are from the valence-band top, and states are counted down to −12 eV, or −17 for In 5s. A shell may have gaps between its marks, so its centre is a mean and needn't be a level. Weight in a distant band can pull a mark far out, and the centre too.", "The shares of the highest filled and the lowest empty state are means over any states that are degenerate with them. Those within 0.3 eV can differ, since a flatter band nearby can outweigh that state.", "The rest of the states lies in shells that aren't named, such as most elements' outer s, or in no orbital, as between the atoms. Most metals' empty p shells aren't projected on, so their neighbours' counts and shares take in part of that weight.", "These states are calculated without spin–orbit coupling, which would split In 5p.", "The remaining notes are on the crystal's structure and ground state.", "The gap in r²SCAN is typically 20 to 30% too narrow, by our tests."], "structure": {"cell": {"a": 5.628, "b": 6.046, "c": 7.355, "alpha": 111.15, "beta": 89.72, "gamma": 117.82}, "sites": [["Ag", "1a", 0, 0, 0], ["In", "1b", 0, 0, 0.5], ["Cr", "2i", 0.4018, 0.7681, 0.1833], ["O", "2i", 0.1949, 0.4268, 0.5644], ["O", "2i", 0.251, 0.0749, 0.7584], ["O", "2i", 0.2692, 0.49, 0.2211], ["O", "2i", 0.2947, 0.978, 0.3217], ["O", "2i", 0.3126, 0.6954, 0.9539], ["H", "2i", 0.2528, 0.4965, 0.4612], ["H", "2i", 0.2744, 0.5668, 0.7005]], "relaxed_in": "r²SCAN", "starting_structure": "a calculated one from the Open Quantum Materials Database"}, "values": {"filled_shells": {"Ag 4d": {"electrons_per_atom": 9.8, "centre_eV": -1.37, "lower_mark_eV": -3.2, "upper_mark_eV": -0.4}, "In 5s": {"electrons_per_atom": 0.5, "centre_eV": -7.06, "lower_mark_eV": -7.2, "upper_mark_eV": -5.0}, "In 5p": {"electrons_per_atom": 0.7, "centre_eV": -5.19, "lower_mark_eV": -6.2, "upper_mark_eV": -2.8}, "Cr 3d": {"electrons_per_atom": 3.9, "centre_eV": -4.7, "lower_mark_eV": -5.5, "upper_mark_eV": -3.3}, "O 2p": {"electrons_per_atom": 4.8, "centre_eV": -3.49, "lower_mark_eV": -6.6, "upper_mark_eV": -1.6}, "H 1s": {"electrons_per_atom": 0.3, "centre_eV": -8.35, "lower_mark_eV": -8.9, "upper_mark_eV": -5.3}}, "shares_within_0.3_eV_of_the_valence_band_top_percent": {"Ag 4d": 59, "O 2p": 33, "Cr 3d": 5, "the rest": 4}, "shares_within_0.3_eV_of_the_conduction_band_bottom_percent": {"Cr 3d": 53, "O 2p": 34, "In 5s": 2, "In 5p": 1, "H 1s": 1, "the rest": 9}, "shares_of_the_highest_filled_state_percent": {"Ag 4d": 63, "O 2p": 30, "Cr 3d": 2, "the rest": 4}, "shares_of_the_lowest_empty_state_percent": {"Cr 3d": 52, "O 2p": 31, "In 5s": 5, "H 1s": 2, "the rest": 10}}, "ground_state": {"method": "r²SCAN", "program": "our DFT code", "energy_above_hull_meV_per_atom": 0, "magnetic_order": "none"}, "run_times": {"this_property": ["Our DFT code, r²SCAN single point with density of states (18 atoms, 100 k-points, 1,296-point k-mesh for the density of states): 97 s on 16 vCPUs (Intel Xeon)."]}}